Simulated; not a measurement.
{"formula": "Na2AgPbCl6", "space_group": "R3", "property": "magnetic ground state among collinear orders", "method": {"name": "r²SCAN+rVV10", "program": "dft", "known_error": "On oxides and halides that come out as metals without a U in our tests, it told rightly whether a magnet has a net moment or is an antiferromagnet in 25 of 44, and gave moments to 32 of 38 that have no magnetic order. Its competing phases and elements may have used any of our builds. Put on one zero, their energies agreed within 0.13 meV per atom in nine of ten, but about one magnetic run in fifty ended in another state."}, "notes": ["The values leave out spin–orbit coupling."], "caution": "Some of these results are doubtful; see the notes after them.", "values": {"magnetic_order": "none", "kind_of_order_is_decided_in_this_method": true, "net_moment_μB_per_formula_unit": 0.0}, "structure": {"cell": {"a": 6.866, "c": 18.749}, "sites": [["Na", "3a", 0, 0, 0], ["Na", "3a", 0, 0, 0.4992], ["Ag", "3a", 0, 0, 0.6949], ["Pb", "3a", 0, 0, 0.195], ["Cl", "9b", 0.0311, 0.3409, 0.7677], ["Cl", "9b", 0.042, 0.6843, 0.2723]], "relaxed_in": "r²SCAN+rVV10", "starting_structure": "a calculated one from the Alexandria database"}, "ground_state": {"method": "r²SCAN+rVV10", "program": "dft", "energy_above_hull_meV_per_atom": 48}, "notes_on_the_results": {"notes": ["No lower state came from starting with parallel or opposed spins.", "In our runs, under 1% of the halogen-rich crystals that began from a measured structure were metals without moments. So the real crystal may distort, split its valences or take moments, and have a gap, though HSE06 seldom opened one in such a metal's own structure."]}}